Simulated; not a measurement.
{"formula": "LaYO2Se", "space_group": "P2_1/m", "property": "dielectric response", "method": {"name": "r²SCAN perturbation theory, at 0 K", "program": "dft", "known_error": "In our tests against measurements, in r²SCAN, electronic permittivities of main-group and closed-shell compounds were typically 4% too high (65 crystals), and static ones under 20 were 4% off (85, mostly measured at room temperature)."}, "notes": ["The indices and the reflectance, at normal incidence, hold well below the gap and above the vibrations, and the polarisability is by Clausius and Mossotti's relation. A single permittivity is a mean over directions, and the single index and the reflectance follow from the mean electronic permittivity. The principal indices are listed lowest first, and the birefringence is their spread.", "Tensors have x along a and y in the plane of a and b, and a Born tensor is that of the atom at its site's listed position, with a row for each direction of the field. An element's sites are numbered in the structure's order.", "The listed frequencies are harmonic, at Γ and transverse, with each degenerate set given once. Stability away from Γ wasn't calculated.", "The remaining notes are on the crystal's structure and ground state.", "The gap in r²SCAN is typically 20 to 30% too narrow, by our tests."], "caution": "Some of these results are doubtful; see the notes after them.", "structure": {"cell": {"a": 6.674, "b": 4.107, "c": 7.815, "beta": 108.38}, "sites": [["La", "2e", 0.1919, 0.25, 0.4282], ["Y", "2e", 0.1709, 0.25, 0.9204], ["O", "2e", 0.9855, 0.25, 0.6299], ["O", "2e", 0.9853, 0.25, 0.1117], ["Se", "2e", 0.549, 0.25, 0.2466]], "relaxed_in": "r²SCAN", "starting_structure": "a calculated one from the Alexandria database"}, "values": {"static_permittivity": 16.5, "electronic_permittivity": 4.98, "ionic_permittivity": 11.6, "refractive_index": 2.23, "principal_refractive_indices": [2.18, 2.221, 2.289], "birefringence": 0.108, "reflectance_below_the_gap": 0.145, "electronic_polarisability_Å3_per_formula_unit": 13.8, "static_permittivity_tensor": [[12.4, 0, -2.0], [0, 19.8, 0], [-2.0, 0, 17.4]], "electronic_permittivity_tensor": [[4.79, 0, -0.13], [0, 4.94, 0], [-0.13, 0, 5.2]], "born_charges_e": [{"site": "La", "mean": 4.1, "tensor": [[3.94, 0, -0.07], [0, 4.23, 0], [0.01, 0, 4.14]]}, {"site": "Y", "mean": 3.83, "tensor": [[3.49, 0, -0.2], [0, 3.77, 0], [-0.3, 0, 4.22]]}, {"site": "O1", "mean": -2.92, "tensor": [[-2.65, 0, -0.11], [0, -3.24, 0], [-0.13, 0, -2.87]]}, {"site": "O2", "mean": -2.67, "tensor": [[-2.54, 0, 0.27], [0, -2.65, 0], [0.34, 0, -2.81]]}, {"site": "Se", "mean": -2.34, "tensor": [[-2.24, 0, 0.11], [0, -2.11, 0], [0.09, 0, -2.68]]}], "infrared_active_frequencies_cm-1": [66, 96, 115, 118, 151, 220, 319, 329, 389, 411, 437, 501], "permittivity_that_each_adds": [2.97, 1.57, 0.01, 1.03, 1.37, 0.24, 1.05, 1.89, 0.56, 0.08, 0.65, 0.12], "other_optical_frequencies_cm-1": [69, 96, 115, 116, 142, 145, 155, 210, 236, 310, 345, 407, 472, 488, 490], "highest_polar_longitudinal_frequency_cm-1": 558}, "ground_state": {"method": "r²SCAN", "program": "dft", "energy_above_hull_meV_per_atom": 16, "magnetic_order": "none"}, "notes_on_the_results": {"notes": ["The k-mesh may be coarse for the vibrations. It wasn't refined further, since a small error in their forces would change the static permittivity by under 4%.", "Of the 11.6 that the ions add to the mean permittivity, 2.97 comes from the vibration at 66 cm⁻¹ (kinetic energy 75% Se and 15% Y), 1.89 from that at 329 cm⁻¹ (87% O) and 1.57 from that at 96 cm⁻¹ (40% Se, 40% Y and 17% La). The polar vibrations' mean frequency, weighted by what each adds and taken over inverse squares, is 106 cm⁻¹.", "The lowest optical vibration's kinetic energy is 75% Se and 15% Y, and the highest one's 95% O.", "The structure's symmetry forbids piezoelectricity."]}, "run_times": {"this_property": ["r²SCAN DFPT Γ-point phonons, permittivity and Born charges with their ground state (10 atoms, 50 k-points, further k-points of its own for the field's response): 61 s on 16 vCPUs (Intel Xeon)."]}}